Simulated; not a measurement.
{"formula": "PdPt5Ag2", "space_group": "I4/mmm", "property": "magnetic ground state among collinear orders", "method": {"name": "r²SCAN", "program": "dft", "known_error": "On metals with no moment on V to Ni or in an f shell in our tests, it told rightly whether a magnet has a net moment or is an antiferromagnet in 4 of 7, gave moments to 7 of 18 that have no magnetic order, and made weak magnets' moments several times too large. Its competing phases and elements may have used any of our builds. Put on one zero, their energies agreed within 0.13 meV per atom in nine of ten, but about one magnetic run in fifty ended in another state."}, "notes": ["The moments are spins alone, and a site's is that within a sphere whose radius is about 0.4 of its atom's shortest bond.", "A label such as Pt1 counts that element's sites, in the structure's order.", "The values with spin–orbit coupling rest on a further run, with no atom moved and the spins started along c. All the others leave it out."], "caution": "Some of these results are doubtful; see the notes after them.", "structure": {"cell": {"a": 3.911, "c": 16.4}, "sites": [["Pd", "2a", 0, 0, 0], ["Pt", "2b", 0, 0, 0.5], ["Pt", "8g", 0, 0.5, 0.1202], ["Ag", "4e", 0, 0, 0.2503]], "relaxed_in": "r²SCAN", "starting_structure": "a calculated one from the Alexandria database"}, "values": {"magnetic_order": "ferromagnetic", "kind_of_order_is_decided_in_this_method": false, "net_moment_μB_per_formula_unit": 1.0, "magnetisation_T": 0.093, "site_moments_μB": {"Pd": 0.13, "Pt1": 0.28, "Pt2": 0.15}, "spin_polarisation_at_fermi_level_percent": -7, "with_spin_orbit": {"sizes_of_spin_moments_μB": {"Pt": 0.0}, "net_spin_moment_μB_per_formula_unit": 0.0}, "without_it_on_the_same_k_points": {"sizes_of_spin_moments_μB": {"Pt": {"from": 0.14, "to": 0.27}}, "net_spin_moment_μB_per_formula_unit": 0.94}, "list_of_orders": [{"order": "parallel spins", "energy_meV_per_magnetic_atom": 0}, {"order": "spins opposed in all of the Pt2–Pt2 pairs at 4.26 Å (0.2 μB on only 1/5 of the Pt)", "energy_meV_per_magnetic_atom": 1.5}, {"order": "no moments", "energy_meV_per_magnetic_atom": 2.7}]}, "ground_state": {"method": "r²SCAN", "program": "dft", "energy_above_hull_meV_per_atom": 52}, "notes_on_the_results": {"notes": ["By their coarse meshes of k-points, the list's energies can be several meV off.", "The polarisation is averaged over about 0.1 eV, and is negative since it favours the minority spin.", "The magnetic order is undecided, since the lowest states are too close to rank with confidence. One of them has opposed spins and no net moment, and the values are for another. DFT often gives a metal weak moments that the real one lacks, so this one's may not be real.", "This is the lowest state found from eight collinear starts. The list's distances and energies, per Pt, are from rougher runs with fewer k-points, on the structure relaxed from parallel spins. With the full k-points, and relaxed only where that promised a gain, the best other state lies 0.6 meV per Pt higher.", "Its states at the Fermi level have no value with spin–orbit coupling, since the ground state and the further runs with it and without it don't all have the same net moment, which may or may not be the coupling's doing.", "The moments vanish in a run with spin–orbit coupling, so the magnetic order that is given may exist only without it."]}}